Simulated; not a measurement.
{"formula": "La2AuSn8", "space_group": "P4/mmm", "property": "Mössbauer parameters", "of": {"nucleus": "197Au"}, "method": {"name": "r²SCAN", "program": "dft", "known_error": "Those of linear gold(I) were 11 to 38% too small, and those of square-planar gold(III) up to 1.9 mm/s off, most of all where the measured one is near zero."}, "notes": ["Spin–orbit coupling is left out, which can move the gradients at and beside Au and Sn. In our tests it moved some heavy elements' by next to nothing, and Bi's in Bi₂Se₃ by over half.", "The remaining notes are on the crystal's structure and ground state.", "r²SCAN puts grey tin, the reference for Sn, about 0.1 eV per atom too far below white tin, the metal (against the real difference in Mehl et al., arXiv:2010.07168). So a metal's formation energy can be about 0.1 eV too high for each Sn atom, as our fit to measured intermetallics also finds, with a wide scatter. That changes its energy above the hull only where elemental Sn is a competing phase."], "values": {"sites": {"Au": {"isomer_shift_mm_per_s": null, "quadrupole_splitting_mm_per_s": 0.34, "Vzz_1e21_V_per_m2": 3.2, "asymmetry": 0, "Vzz_axis": "along c"}}}, "structure": {"cell": {"a": 4.767, "c": 13.253}, "sites": [["La", "2g", 0, 0, 0.325], ["Au", "1a", 0, 0, 0], ["Sn", "2e", 0, 0.5, 0.5], ["Sn", "2h", 0.5, 0.5, 0.3096], ["Sn", "4i", 0, 0.5, 0.1284]], "relaxed_in": "r²SCAN", "starting_structure": "a calculated one from the Alexandria database"}, "ground_state": {"method": "r²SCAN", "program": "dft", "energy_above_hull_meV_per_atom": 122, "magnetic_order": "none"}, "notes_on_the_results": {"notes": ["The parameters are for atoms at rest. Velocities are for the γ ray of 77.3 keV. The splitting has the sign of eQVzz, for the ground level's tabulated quadrupole moment Q of +547 mb (Stone, IAEA, INDC(NDS)-0833, 2021).", "At Au the isomer shift comes out as +1.98 mm/s.", "At Au, a coarser mesh of k-points changes the quadrupole splitting by 0.05 mm/s.", "By Löwdin's projections in the DFT code, Au's d orbitals hold 9.61 electrons, and dxy + dx²−y² − (dxz + dyz)/2 − dz² is −0.02, with z along the axis of Vzz. These counts move charge from anions to cations, so they compare only between sites with like neighbours, and to about 0.03 electron. A positive imbalance makes Vzz more positive, but uneven p orbitals, which aren't counted, often outweigh it.", "The isomer shift is against a source in Pt, from the density at the nucleus by a straight line that is fitted to the measured shifts of 12 sites. It misses those by nearly a fifth of their range, so the shift isn't given as a value."]}, "run_times": {"this_property": ["r²SCAN single point with electric field gradients (11 atoms, 600 k-points): 1.9 min on 4 vCPUs (Intel Xeon).", "r²SCAN single point with electric field gradients on a coarser k-mesh as a check (11 atoms, 288 k-points): 22 s on 4 vCPUs (Intel Xeon).", "r²SCAN single point (11 atoms, 288 k-points): 88 s on 4 vCPUs (Intel Xeon).", "Together these used 15 vCPU-minutes."]}}